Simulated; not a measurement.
{"fragment": "CCHC", "formula": "C3H", "covered_by": "O*, 6 in the cell, or 5.5 a nm²", "face": "Ir(211)", "about": "Part of a network of reactions for the thermal atomic layer deposition of Ir on itself. The slab was cut from the crystal at rev-vdW-DF2's lattice (a = 3.859 Å), and is 8.5 Å thick, with its lowest 50% of atoms held. It has (111) terraces three atoms wide, between (100) steps. In rev-vdW-DF2's tests of this slab with Cl, CO and an adatom, a finer k-mesh than the energies' moved an energy of adsorption by up to 0.008 eV (0.4%), a wider cell (where the site was the same) by 0.009 eV (0.5%), and more held layers by 0.02 eV (1.2%), where the percentages are of those energies' mean size.", "method": "Plane-wave PAW DFT in our DFT code. rev-vdW-DF2 made the structures and vibrations, from starts that learned potentials proposed, and r²SCAN+rVV10, optB88-vdW and RPBE are single points on those structures. optB88-vdW is close kin to rev-vdW-DF2, so their agreement shows little. RPBE has no dispersion, so it binds large fragments too weakly, to the slab and to each other. A star marks what is adsorbed. Energies are electronic, with no zero-point energy unless they say so. PET-MAD ran with D3 dispersion. The slab is Ir72, with its lowest 36 atoms held, in a cell of 1.09 nm² by 25 Å, with a dipole correction. Its k-mesh is 2×2 shifted for structures and 3×3 shifted for energies, which are extrapolated from a Gaussian smearing of 0.2 eV. Each energy had a search for lower electronic states. rev-vdW-DF2's also tested for a magnet, and the other methods have spin only where it found one. In a bond or a structure the slab's atoms are marked (s) and the layer's (l), and z is from the slab's highest atom under the layer alone. Atoms count as bonded within 1.22 times the sum of their covalent radii plus 0.1 Å, and hollows of different stacking aren't told apart. Wavenumbers are with the slab held still, so by the reduced mass the stretch of a bond to one of its atoms is too low, by up to about half where that atom is much the lighter. The layer is held still too, so the stretch of a heavy atom's bond to one of its light atoms can be several times too low. The layer's copies are spectators, and whatever the equation names is added to them. Every structure has that same count, which stay whole on the slab but are arranged anew, and its energy is taken against the layer alone, as its own search arranged it, which needn't be the lowest way. What is added can squeeze the spectators into the rest of a small cell, which can cost more than on a wide face at this coverage. Only a metal atom that is added, bare or in a complex, may bond to spectators, and not if one of its ligands is their like. Any other bond to one counts as another species, and so as another step. Whether such a layer would form, or last at a process's temperature, isn't tested here.", "the_layer_alone_in_rev-vdW-DF2": {"copies_by_their_bonds": {"O to 2 Ir": 4, "O to 3 Ir": 2}}, "known_errors": ["Against 9 binding energies of H, O and small molecules on Ru, Rh and Ir, derived from measurements, the mean absolute error was 0.33 eV (29% of the mean size) in rev-vdW-DF2, 0.49 (43%) in r²SCAN+rVV10, 0.33 (29%) in optB88-vdW and 0.29 (25%) in RPBE. In rev-vdW-DF2, all of them were too strong. RPBE's error is mostly that of NH₃ and two alkanes, which it binds too weakly or not at all. In rev-vdW-DF2, 7 differences between them of over 0.2 eV (0.61 on average) were 25% off, and 100% had the right sign. So rev-vdW-DF2 missed our pass mark (0.2 eV and 25%, with differences under 50% off and 85% right in sign). Trends between faces are barely tested. No measured case had a halogen, a precursor or a large ligand, or was on Mo or a compound.", "That check is of clean faces. Among spectators only two values were checked, water's binding among O on Ru and CO's barrier to burning among O on Rh (with 0.44 of a layer, against the measured 0.5), and the mean absolute error was 0.18 eV (20% of the mean size) in rev-vdW-DF2, 0.33 (37%) in r²SCAN+rVV10, 0.18 (21%) in optB88-vdW and 0.27 (30%) in RPBE. These are too few for a pass.", "A lower arrangement may exist. A fragment that is no step's reactant has seldom had such a start.", "Of 161 random states and tops on covered faces, a search twice as long from another seed found one lower by over 0.1 eV for 29 (18%), by 1.12 eV at most, and only a higher one for 25. It found one for 1 of the 2 that had none.", "In 14 random cases with no spin in the narrower cells, VASP's r²SCAN+rVV10 gave the saddles' heights over their two ends within 0.008 eV of this program's on average (1.0% of their mean size), and 0.04 eV at worst."], "search": "The learned potential PET-MAD relaxed 68 starts, and then 32 changes to the lowest. Some were set aside, as a spectator rose out of contact with the slab (8 starts); it bonded to a spectator (5 starts); it broke up (4 starts). Another learned potential relaxed the lowest again. DFT relaxed 5 of the proposed structures.", "reaction": "3 CH4(g) → CCHC* + 5.5 H2(g)", "its_energy_eV": {"covered": {"rev-vdW-DF2": 3.89, "r²SCAN+rVV10": 4.23, "optB88-vdW": 4.12, "RPBE": 4.91, "range": "1.02 eV, 24% of their mean size (0.34 eV without RPBE)", "signs": "agree"}, "clean": {"rev-vdW-DF2": 3.23, "r²SCAN+rVV10": 3.42, "optB88-vdW": 3.37, "RPBE": 4.29}}, "rise_from_the_clean_face_eV": {"rev-vdW-DF2": 0.67, "r²SCAN+rVV10": 0.8, "optB88-vdW": 0.75, "RPBE": 0.62, "range": "0.18 eV, 25% of their mean size (0.13 eV without RPBE)", "signs": "agree"}, "in_rev-vdW-DF2": {"bonded": "C to 3 Ir; C to 1 Ir; C to 4 Ir", "bonded_on_the_clean_face": "C to 2 Ir; C to 1 Ir; C to 3 Ir", "bonds_to_the_slab_Å": {"C1–Ir(s)": [1.96, 2.08, 2.1], "C2–Ir(s)": [2.34], "C4–Ir(s)": [2.08, 2.12, 2.16, 2.3]}, "own_bonds_Å": {"C1–C2": 1.42, "C2–H3": 1.09, "C2–C4": 1.49}, "bader_charge_e": -0.6, "bader_charges_e": {"C1": -0.36, "C2": -0.01, "H3": 0.12, "C4": -0.36}, "work_function_eV": {"the_layer_alone": 6.39, "with_it": 6.3}, "wavenumbers_cm-1": "289 319 370 389 455 490 620 771 1005 1136 1266 3070", "to_the_nearest_spectators_Å": ["C4–O(l) 3.15", "C4–O(l) 3.25", "C4–O(l) 3.95"], "structure_Å": "C1 0.00 0.00 0.14; C2 0.56 -1.09 0.87; H3 0.99 -1.07 1.88; C4 0.06 -2.28 0.14; Ir(s) -0.73 -0.97 -1.57; Ir(s) -0.37 1.68 -0.80; Ir(s) 1.85 -0.09 -0.80; Ir(s) 1.42 -2.66 -1.50; Ir(s) 0.06 -4.40 -0.02; Ir(s) -1.96 -2.76 -0.02; O(l) -2.81 -1.43 1.14; O(l) 1.21 -5.06 1.36; O(l) -3.36 -4.20 0.64"}, "run_times": ["a search for a fragment's layers with the learned potential PET-MAD (94 atoms): 4,144 s on 16 vCPUs (AMD EPYC).", "anneals by molecular dynamics, and relaxations with a learned potential, and not DFT (78 atoms): 86 s on one shared H100.", "relaxations with a learned potential, and not DFT, 2 runs (78 to 82 atoms): 1 to 2 s each on one shared H100.", "rev-vdW-DF2 relaxation of a slab in our DFT code, 10 runs (78 to 82 atoms): 64 to 278 s each on 16 vCPUs (AMD EPYC, Intel Xeon).", "rev-vdW-DF2 single point on a slab in our DFT code, with a search for lower electronic states, 3 runs (78 to 82 atoms): 34 to 429 s each on 16 vCPUs (AMD EPYC).", "a search for a fragment's poses with the learned potential PET-MAD (76 atoms): 472 s on 16 vCPUs (AMD EPYC).", "a search for a fragment's poses among spectators with the learned potential PET-MAD (82 atoms): 314 s on 16 vCPUs (AMD EPYC).", "r²SCAN+rVV10 single point on a slab in our DFT code, with a search for lower electronic states, 2 runs (78 to 82 atoms): 156 to 220 s each on 16 vCPUs (AMD EPYC).", "optB88-vdW single point on a slab in our DFT code, with a search for lower electronic states, 2 runs (78 to 82 atoms): 65 to 70 s each on 16 vCPUs (AMD EPYC).", "RPBE single point on a slab in our DFT code, with a search for lower electronic states, 2 runs (78 to 82 atoms): 39 to 61 s each on 16 vCPUs (AMD EPYC).", "rev-vdW-DF2 force constants of an adsorbate by finite differences in our DFT code (82 atoms): 1,257 s on 16 vCPUs (Intel Xeon)."]}